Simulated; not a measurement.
{"formula": "Ba2Fe4CP3", "space_group": "Amm2", "property": "Bader charges", "method": {"name": "r²SCAN, with Bader's analysis of the density", "program": "our DFT code", "known_error": "In our tests on over 100 crystals, our DFT code's and VASP's mean charges of an element differed by 0.01 e in the median, and by about 0.3 e at most, in perchlorates, where our DFT code's match a calculation with all the electrons."}, "notes": ["Sites are numbered by element in the order of the structure's list, and are given only where an element's atoms differ by 0.05 e or more.", "A Bader charge is not an oxidation state: in a salt it's usually smaller, and in an alloy it also counts how the atoms share the space.", "Our own script averages the atoms' charges, and gives any maximum of the density on a bond between two like atoms of a non-metal or metalloid to those atoms.", "Electrons between the atoms, as in an electride, count as an atom's unless the density has a maximum there.", "The remaining notes are on the crystal's structure and ground state.", "r²SCAN puts the magnetic metals Cr, Fe and Co too low in energy beside many of their compounds, so one that has been made can seem unstable, most of all where that element is among its competing phases.", "r²SCAN can give a metal moments that are too large, or that the real one lacks, and can choose the wrong order."], "structure": {"cell": {"a": 5.304, "b": 5.394, "c": 12.479}, "sites": [["Ba", "2a", 0, 0, 0], ["Ba", "2b", 0.5, 0, 0.5024], ["Fe", "8f", 0.2388, 0.2412, 0.7419], ["C", "2a", 0, 0, 0.683], ["P", "2a", 0, 0, 0.3474], ["P", "2b", 0.5, 0, 0.1492], ["P", "2b", 0.5, 0, 0.8397]], "relaxed_in": "r²SCAN", "starting_structure": "a calculated one, made by putting other elements into a structure from the Materials Project or the Crystallography Open Database and relaxing it with the learned potential PET-OMat"}, "values": {"mean_charges_e": {"Ba": 1.3, "Fe": 0.55, "C": -1.36, "P": -1.14}, "charges_of_unlike_sites_e": {"P1": -1.18, "P2": -1.19, "P3": -1.06}, "mean_basin_volumes_Å3": {"Ba": 25.3, "Fe": 11.6, "C": 15.4, "P": 22.1}}, "ground_state": {"method": "r²SCAN", "program": "our DFT code", "energy_above_hull_meV_per_atom": 104, "magnetic_order": "antiferromagnetic"}, "run_times": {"this_property": ["Our DFT code, r²SCAN single point with Bader charges (20 atoms, 288 k-points, spin-polarised): 79 s on 16 vCPUs (AMD EPYC)."]}}